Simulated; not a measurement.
{"defect": "Si in place of Hf", "place": "3.5 Å into the amorphous HfO₂ from interface 1, the upper (001) face of Si under HfO₂", "stack": "HfO₂ on Si(001)", "series": ["Si on the Hf site of amorphous HfO₂ in a stack of HfO₂ on Si(001), by its depth at interface 1, the upper (001) face of Si under HfO₂"], "model": "The clean cell has 237 atoms and is 10.9 × 10.9 Å in the plane. It repeats 17 Å of Si and 14 Å of amorphous HfO₂, with no vacuum. The cell is a periodic stack of 17 Å of Si(001), at its own r²SCAN lattice in the plane, and 14 Å of amorphous HfO₂, of about 10.0 g/cm³. The channel's two faces have 24 Si–O and 4 Si–H bonds, and 2 Si–Si between their own atoms. The film has just enough oxygen to close every shell. The learned potentials NEP89 and PET-MAD melted the film and cooled it over about 160 ps, with restraints that kept the faces' chosen bonds, the layers and a small dipole, and kept it from crystallising. It was chosen from several such quenches for a clean gap and a weak field in the channel, in r²SCAN. r²SCAN made and undid 24 defects in it, to let it settle, and relaxed its atoms and its period. A real interface has many local structures, and this is only one model.", "method": "Plane-wave PAW DFT in our DFT code, with waves that fade out about a cutoff of 510 eV and end at 561, the one k-point (¼, ¼, ¼) and 0.01 eV of Gaussian smearing. The meta-GGA r²SCAN and the screened hybrid HSE06 each relaxed all the atoms, at a fixed lattice. The learned potential PET-MAD, which knows no charge, relaxed 52 starts near this site and proposed 14 forms. Rough neutral single points, and then the relaxed states' orbitals, suggested which charges could be stable with the Fermi level between about -1.6 and 2.7 eV on HSE06's scale below. No charge past ±4 was tried, nor past ±2 in a cell that differs from the clean one only by an O atom or an added H. r²SCAN relaxed the likeliest forms, and some that were built by rule, with the charge 0, −1 or −2. In each charge that it held, it also relaxed any new form among the lowest two that another learned potential found from those forms and 32 or more distortions. That search had two rounds, whose starts and forms are counted together, repeats included. The second had more and other distortions, and handed up to twice as many forms to r²SCAN. HSE06 relaxed the lowest of them and further starts, with the charge 0 or −1. Each charge's lowest state was then solved again, in every functional, with a free spin and a search for lower electronic states. A charge counts only if it stays at the defect. Its periodic images are removed by this study's own solution of Komsa and Pasquarello's model, with a Gaussian charge and a fitted dipole between layers of calculated permittivity, lined up at the far atoms. As a check, HSE06 relaxed each state again in a cell of twice the area, without that search. A layer's band edges are calculated apart, in the same functional on a k-mesh, and lined up by the potential at its inner atoms. They are the bulk material's, and lack a thin layer's confinement, though a monolayer's are those of the lone sheet. A crystal's have r²SCAN's shift from spin–orbit coupling, which nothing else has, and a glass's lie in the tails of its bands. No energy has vibrations or temperature.", "known_errors": "Against 10 measured levels of dangling bonds at Si and SiC under SiO₂, HSE06 was 0.58 eV off on average (28% of the gap). That failed our check, as it did no better between like cases than predicting no change. On Si its +1/0 levels were on average 0.31 eV too low (28%), and its 0/−1 levels 0.13 eV too high (12%). On SiC those of a C adatom over a second-layer C, which may not be the measured centre, were 2.01 eV too high (62%). Against 46 measured levels of main-group defects in bulk crystals, placed in the middle of such stacks' channels, HSE06 gave a value for 43, and was 0.13 eV off on average (7% of the gap). That missed our marks, but beat predicting no change between like cases. Against 24 measured levels of transition metals placed likewise, HSE06 was 0.18 eV off on average (13% of the gap). That passed our check. Against 9 measured levels in insulators, which are less surely assigned, HSE06 gave a value for 7, and was 0.54 eV off on average (8% of the insulator's calculated gap), mostly too low. That missed our marks, but beat predicting no change between like cases. Against 36 measured valence offsets at insulators, HSE06 was 0.73 eV off on average (36% of their size), mostly too low. That missed our marks, but beat predicting no change between like cases. HSE06's isotropic hyperfine couplings were a median of 22% from 9 measured ones. That missed our marks, but beat predicting no change between like cases. This stack's HSE06 barrier for holes from Si into amorphous HfO₂, as a mean over its interfaces, is 0.20 eV (8%) under the median of 6 laboratories' measurements, which span 0.6 eV. This stack's HSE06 barrier for electrons from the valence edge of Si into amorphous HfO₂, as a mean over its interfaces, is 0.07 eV (2%) under one laboratory's measurement. A 4×4 k-mesh moved r²SCAN's formation energies of seven defects by up to 0.03 eV (about 1%) in a stack on Si that is 12 Å wide, and a Si vacancy's by 0.18 eV (about 5%) in one of 11 Å. The search for forms had one round unless the method says two, and it can miss a lower one, above all in a glass. After one round, a harder search put some charge over 0.1 eV lower in r²SCAN in 18 of 70 random defects, by 0.55 eV on average (19% of those formation energies) and up to 1.3. After two, a third round did so in 8 of 50 others, by 0.47 eV on average (23% of those formation energies) and up to 1.0. A state with fewer than two unpaired electrons had our DFT code's light search for lower electronic states, and its standard one lowered none of 180 such states. In 139 defects, VASP's r²SCAN levels on the same structures differed by 0.02 eV on average (0.8% of the first layer's HSE06 gap).", "notes": ["In a cell of twice the area, charge 0 relaxed to other bonds, which is part of its change there.", "None of the other charges that were tried gave HSE06 a deep level in that range. This cell can't show a shallow level.", "The defect may have further levels in its own layer's wider gap, since a charge whose orbital lies in the bands of Si can't be kept on it here."], "conventions": "Edges, levels and orbitals count from each functional's own valence edge of Si, where that layer comes nearest to the defect. A formation energy has the Fermi level there, and exchanges atoms with Si and hcp Hf. A solid element has its r²SCAN structure, a dense k-mesh, and no spin unless it's Cr, Mn, Fe, Co or Ni. A hybrid's energy for a metal is a doubtful zero, as the program often warned there of an unstable state, and its search lowered Co and Ni by 0.1 to 0.3 eV an atom. Atoms keep their numbers in the clean stack. The near atoms' places count from the defect's centre, with z across the layers. Each is at its periodic image nearest that, so a bond may cross the cell's edge. An IAO charge is an atom's charge in our DFT code's intrinsic atomic orbitals.", "the_site_in_the_clean_stack_in_HSE06": {"atoms": [{"atom": "Hf138", "bonds_angstrom": ["O 2.034", "O 2.043", "O 2.047", "O 2.160", "O 2.242", "O 2.354", "O 2.679", "O 2.811"], "iao_charge": 1.54}]}, "band_edges_eV": {"HSE06": {"Si": {"valence": 0.0, "conduction": 1.13}, "amorphous HfO₂": {"valence": -2.29, "conduction": 3.26}}, "HISS": {"Si": {"valence": 0.0, "conduction": 1.41}, "amorphous HfO₂": {"valence": -2.61, "conduction": 3.74}}, "TASK": {"Si": {"valence": 0.0, "conduction": 1.0}, "amorphous HfO₂": {"valence": -2.02, "conduction": 3.3}}, "r²SCAN": {"Si": {"valence": 0.0, "conduction": 0.76}, "amorphous HfO₂": {"valence": -1.78, "conduction": 2.66}}, "G₀W₀ from HSE06, in the bulk crystal, on HSE06's scale, with no like correction to the defect's levels": {"known_error": "G₀W₀'s edges aren't shown to be better than the hybrids'. It has no vertex terms or vibrations, its gap of Si is 1.41 eV, or 26% over the 1.12 measured at room temperature, and a start from r²SCAN made seven crystals' gaps 6 to 15% narrower.", "Si": {"valence": -0.55, "conduction": 0.86}}}, "lowest held charges as the Fermi level rises through the gap of Si": {"HSE06": ["0"], "HISS": ["0"], "TASK": ["0"], "r²SCAN": ["0"]}, "charge_states": [{"charge": "0", "formation_energy_eV": {"HSE06": 2.73, "HISS": 2.9, "r²SCAN": 2.91}, "in_HSE06": {"net_spin_moment_mu_B": 0, "atoms": [{"atom": "Si238", "bonds_angstrom": {"O144": 1.605, "O177": 1.636, "O200": 1.673, "O214": 1.692}, "bond_angles_degrees": [94.4, 99.4, 99.8, 101.6, 107.9, 144.7], "iao_charge": 1.67}, {"atom": "O144", "bonds_angstrom": {"Si238": 1.605, "Hf171": 2.156}, "bond_angles_degrees": [103.0], "iao_charge": -0.89, "iao_charge_in_the_clean_stack": -0.81}, {"atom": "Hf182", "bonds_angstrom": {"O193": 1.849, "O192": 2.049, "O210": 2.065, "O207": 2.172, "O214": 2.187}, "iao_charge": 1.59, "iao_charge_in_the_clean_stack": 1.6}], "new_bonds_angstrom": {"O144–Si238": 1.61, "O177–Si238": 1.64, "O200–Si238": 1.67, "O214–Si238": 1.69}, "broken_bonds_angstrom": {"O144–Hf182": 3.13}, "largest_move_of_a_host_atom_angstrom": {"within 5 Å": 0.73, "beyond": 0.18}, "included_correction_for_periodic_images_eV": -0.04, "near_atoms_angstrom": {"Si238": [0.0, 0.0, 0.0], "O144": [-1.53, 0.33, -0.38], "O177": [1.45, -0.47, -0.59], "O200": [-0.17, -0.66, 1.53], "O214": [0.52, 1.56, 0.41], "O226": [-0.03, -2.56, -0.57], "Hf136": [0.82, 0.99, 2.66], "Hf171": [-2.56, 0.04, 1.49], "Hf163": [2.61, 1.47, -0.27], "O207": [-1.21, 1.83, 2.21], "O189": [-2.4, -1.92, 0.6], "Hf166": [1.9, -2.66, 0.09], "O105": [-0.32, 0.45, -3.3], "O114": [1.45, 2.15, -2.17], "Hf182": [-0.87, 3.23, 0.58], "O201": [2.65, 1.39, 1.79], "Hf148": [-1.05, -2.76, 1.99], "O192": [-0.32, 4.33, -1.06], "O193": [0.22, 4.16, 1.75], "O210": [-2.73, 4.09, 0.88]}}, "change of HSE06's formation energy in a cell of twice the area, eV": -0.12, "higher_forms_without_the_electronic_search": {"HSE06": [{"eV_higher": 0.13, "net_spin_moment_mu_B": 0, "new_bonds_angstrom": {"O144–Si238": 1.62, "O177–Si238": 1.64, "O200–Si238": 1.68, "O226–Si238": 1.72}, "broken_bonds_angstrom": {"O144–Hf182": 3.34}}], "r²SCAN": [{"eV_higher": 0.13, "net_spin_moment_mu_B": 0, "new_bonds_angstrom": {"O144–Si238": 1.62, "Hf146–O203": 2.68, "O177–Si238": 1.64, "O200–Si238": 1.69, "O226–Si238": 1.72}, "broken_bonds_angstrom": {"O144–Hf182": 3.34}}, {"eV_higher": 1.22, "net_spin_moment_mu_B": 0, "new_bonds_angstrom": {"O105–Si238": 1.84, "O128–Hf217": 2.5, "O131–Hf215": 2.76, "Hf141–O144": 2.45, "O144–Si238": 1.61, "Hf146–O203": 2.43, "O162–Hf205": 2.5, "O177–Si238": 1.66, "O178–Hf236": 2.69, "O214–Si238": 1.63}, "broken_bonds_angstrom": {"Hf136–O214": 3.25, "O144–Hf182": 3.75, "Hf148–O162": 3.17, "Hf166–O178": 3.15, "Hf206–O237": 2.97}}]}}], "to_add_to_HSE06's_formation_energies_eV": {"with Hf from amorphous HfO₂ that is in equilibrium with the element O": -10.39}, "charges_tried_and_not_held": {"HSE06": {"−1": "an electron lay in the stack's own empty states, wholly or in part"}, "r²SCAN": {"−1": "an electron lay in the stack's own empty states, wholly or in part", "−2": "an electron lay in the stack's own empty states, wholly or in part"}}, "agreement_of_the_functionals": {"formation_energies_of_one_sign": "1 of 1"}, "run_times": ["r²SCAN relaxation in our DFT code (237 atoms): 120 s on 16 vCPUs (AMD EPYC).", "search of the defect's forms with the learned potential PET-MAD, 2 runs (237 atoms): 480 to 488 s each on 16 vCPUs (AMD EPYC).", "r²SCAN single point with a search for lower states in our DFT code (237 atoms): 243 s on 16 vCPUs (AMD EPYC).", "r²SCAN rough single points on the proposed forms in our DFT code, 2 runs (237 atoms): 144 to 176 s each on 16 vCPUs (AMD EPYC 9755).", "r²SCAN relaxation in our DFT code, 8 runs (237 atoms): 14 to 32 s each on one H100.", "relaxations with a learned potential, and not DFT, 2 runs (237 atoms): 9 to 16 s each on one shared H100.", "r²SCAN single point with a search for lower states in our DFT code (237 atoms): 19 s on one H100.", "HSE06 relaxation in our DFT code (237 atoms): 712 s on 16 vCPUs (AMD EPYC).", "HSE06 single point with a search for lower states in our DFT code (237 atoms): 1,194 s on 32 vCPUs (AMD EPYC).", "HSE06 relaxation in our DFT code, 4 runs (237 to 474 atoms): 22 to 73 s each on one H100.", "HSE06 single point with a search for lower states in our DFT code (237 atoms): 62 s on one H100.", "HISS single point with a search for lower states in our DFT code (237 atoms): 85 s on one H100.", "HISS single point with a search for lower states in our DFT code (237 atoms): 1,365 s on 32 vCPUs (AMD EPYC).", "TASK single point with a search for lower states in our DFT code (237 atoms): 16 s on one H100.", "TASK single point with a search for lower states in our DFT code (237 atoms): 240 s on 16 vCPUs (AMD EPYC).", "HSE06 relaxation in our DFT code (474 atoms): 61 s on one H200."]}